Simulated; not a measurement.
{"formula": "FeNiPd6", "space_group": "P4/mmm", "property": "relaxed structure and formation energy", "method": {"name": "r²SCAN", "program": "dft", "known_error": "On magnetic metals in our tests, it missed measured formation enthalpies by 0.08 eV per atom and volumes by 2% on average. Its competing phases and elements may have used any of our builds. Put on one zero, their energies agreed within 0.13 meV per atom in nine of ten, but about one magnetic run in fifty ended in another state."}, "notes": ["A learned potential took the relaxation's first steps, and DFT finished it. No distortion of lower symmetry was looked for, except any that an order of spins or orbitals brings, so the crystal may be unstable against one.", "The hull is built from a list of measured and predicted phases of these elements, in the same method. Most of those were relaxed by a learned potential and then loosely by DFT, which in a few left the potential's cell as it was.", "In our tests the cohesive energies of 22 transition metals missed by 0.4 eV per atom on average, and a compound carries its elements' errors in proportion.", "The states at the Fermi level are averaged over about 0.1 eV.", "A label such as Pd1 counts that element's sites, in the structure's order.", "The formation energy is relative to ferromagnetic bcc Fe, ferromagnetic fcc Ni and fcc Pd (ferromagnetic in r²SCAN, unlike the real metal; the moments lower that metal by about 10 meV per Pd atom).", "r²SCAN puts the magnetic metals Cr, Fe and Co too low in energy beside many of their compounds, so one that has been made can seem unstable, most of all where that element is among its competing phases. In our tests, the formation energies of CoSb, Co₂P, Zr₂Co, HfCo₂, FeGe, FeSi and Cr₃Si lay about 0.1 to 0.2 eV per atom above measured ones, but those of Pt's alloys with Cr or Fe (CrPt₃, FePt, FePt₃ and Fe₃Pt) lay about as far below.", "r²SCAN can give a metal moments that are too large, or that the real one lacks, and can choose the wrong order."], "values": {"formation_energy_eV_per_atom": -0.066, "energy_above_hull_meV_per_atom": 45, "cohesive_energy_eV_per_atom": 4.31, "band_gap_eV": 0.0, "states_at_fermi_level_per_eV_per_atom": 0.87, "unenhanced_sommerfeld_coefficient_mJ_per_K2_per_mol_of_atoms": 2.06, "density_g_per_cm3": 10.96, "volume_Å3_per_atom": 14.27, "magnetic_order": "ferromagnetic", "kind_of_order_is_decided_in_this_method": true, "net_moment_μB_per_formula_unit": 6.47, "dimensions_of_bonding": 3, "is_polar": false, "nearest_neighbours_Å": {"Fe–Pd": 2.71, "Ni–Pd": 2.72, "Pd–Pd": 2.72}, "neighbours": {"Fe": "12 Pd (8 at 2.71 and 4 at 2.73 Å) [cuboctahedron]", "Ni": "12 Pd (8 at 2.72 and 4 at 2.73 Å) [cuboctahedron]", "Pd1": "8 Pd at 2.72 Å, 2 Fe at 2.73 Å and 2 Ni at 2.73 Å [cuboctahedron]", "Pd2": "2 Fe at 2.71 Å, 8 Pd (6 at 2.72 and 2 at 2.74 Å) and 2 Ni at 2.72 Å [cuboctahedron]"}, "shortest_distances_of_other_pairs_Å": {"Fe–Fe": 3.83, "Ni–Ni": 3.83, "Fe–Ni": 3.86}, "lowest_mixture_of_other_formulas": [{"formula": "FePd8", "space_group": "I4/mmm", "share_of_atoms": 0.375, "formation_energy_eV_per_atom": -0.104, "structure_is_from": "OQMD"}, {"formula": "FeNi2Pd6", "space_group": "Fmmm", "share_of_atoms": 0.375, "formation_energy_eV_per_atom": -0.102, "structure_is_from": "OQMD"}, {"formula": "FeNiPd4", "space_group": "Cmmm", "share_of_atoms": 0.25, "formation_energy_eV_per_atom": -0.137, "structure_is_by_analogy": true}], "energy_above_that_mixture_meV_per_atom": 45}, "structure": {"cell": {"a": 5.457, "c": 3.833}, "sites": [["Fe", "1a", 0, 0, 0], ["Ni", "1c", 0.5, 0.5, 0], ["Pd", "2f", 0, 0.5, 0], ["Pd", "4k", 0.2491, 0.2491, 0.5]], "relaxed_in": "r²SCAN", "before_relaxation": {"source": "a calculated one from the Alexandria database", "space_group": "P4/mmm", "cell": {"a": 5.505, "c": 3.863}, "sites": [["Fe", "1a", 0, 0, 0], ["Ni", "1c", 0.5, 0.5, 0], ["Pd", "2f", 0, 0.5, 0], ["Pd", "4k", 0.2498, 0.2498, 0.5]]}}, "run_times": {"relaxation_and_ground_state": ["The learned potential PET-OMat, first guess at the structure, which DFT may not use (8 atoms): 12 s on 4 vCPUs (AMD EPYC).", "r²SCAN single point, 8 runs: from 8 s (8 atoms, 300 k-points, light settings) to 72 s (8 atoms, 784 k-points, spin-polarised) on 4 vCPUs (AMD EPYC), summing to 3.7 min.", "r²SCAN single point, 5 runs (spin-polarised): from 20 s (16 atoms, 160 k-points, light settings) to 3.6 min (32 atoms, 220 k-points) on 16 vCPUs, summing to 6.3 min.", "r²SCAN relaxation, 4 runs (spin-polarised): from 12 s (8 atoms, 320 k-points, 4 steps) to 2.4 min (32 atoms, 80 k-points, 4 steps) on 16 vCPUs (AMD EPYC), summing to 3.6 min.", "r²SCAN single point, 2 runs (spin-polarised, light settings): 19 s (8 atoms, 300 k-points) and 29 s (16 atoms, 160 k-points) on 4 vCPUs (AMD EPYC).", "r²SCAN single point with band energies (8 atoms, 784 k-points, bands at 194 k-points, spin-polarised): 22 s on 16 vCPUs (AMD EPYC).", "Together these used 3.1 vCPU-hours."]}}